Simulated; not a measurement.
{"formula": "CaLa2RuO6", "space_group": "P2_1/c", "property": "dielectric response", "method": {"name": "r²SCAN finite displacements for the vibrations and the Born charges, by forces and Berry phases, and HSE06 perturbation theory for the electronic permittivity, at 0 K, in its magnetic order", "program": "dft", "known_error": "In our tests of this method on magnetic insulators in which HSE06 gave a value, most of them with a U, the electronic permittivity was typically 5% from the measured one (12 crystals, whose mean errors reached 10%), and the static one typically 7% (15, many measured at room temperature, whose mean errors reached 21%), but no tested crystal had a moment on a 4d or 5d metal."}, "notes": ["Perturbation theory here doesn't take r²SCAN with spin, so the electronic permittivity is HSE06's, on the same structure.", "The indices and the reflectance, at normal incidence, hold well below the gap and above the vibrations, and the polarisability is by Clausius and Mossotti's relation. A single permittivity is a mean over directions, and the single index and the reflectance follow from the mean electronic permittivity. The principal indices are listed lowest first, and the birefringence is their spread.", "Tensors have x along a and y in the plane of a and b, and a Born tensor is that of the atom at its site's listed position, with a row for each direction of the field. An element's sites are numbered in the structure's order.", "The listed frequencies are harmonic, at Γ and transverse, with each degenerate set given once. Stability away from Γ wasn't calculated.", "The remaining notes are on the crystal's structure and ground state.", "r²SCAN can choose the wrong magnetic order, or give one to a crystal that really has none."], "caution": "Some of these results are doubtful; see the notes after them.", "structure": {"cell": {"a": 5.694, "b": 5.899, "c": 9.863, "beta": 124.31}, "sites": [["Ca", "2a", 0, 0, 0], ["La", "4e", 0.2669, 0.0605, 0.7516], ["Ru", "2d", 0.5, 0, 0.5], ["O", "4e", 0.1579, 0.0364, 0.2677], ["O", "4e", 0.2638, 0.6811, 0.0503], ["O", "4e", 0.3821, 0.2137, 0.0628]], "relaxed_in": "r²SCAN", "starting_structure": "a calculated one from the Alexandria database"}, "values": {"static_permittivity": 21.3, "electronic_permittivity": 4.71, "ionic_permittivity": 16.6, "refractive_index": 2.17, "principal_refractive_indices": [2.14, 2.186, 2.188], "birefringence": 0.047, "reflectance_below_the_gap": 0.136, "electronic_polarisability_Å3_per_formula_unit": 18.1, "static_permittivity_tensor": [[21.8, 0, 0.5], [0, 20.2, 0], [0.5, 0, 22.0]], "electronic_permittivity_tensor": [[4.76, 0, -0.07], [0, 4.78, 0], [-0.07, 0, 4.61]], "born_charges_e": [{"site": "Ca", "mean": 2.84, "tensor": [[2.82, -0.29, 0.33], [0.04, 2.91, 0.03], [-0.19, 0.22, 2.8]]}, {"site": "La", "mean": 4.32, "tensor": [[4.46, -0.4, -0.31], [-0.21, 4.45, 0.12], [0.15, 0.52, 4.05]]}, {"site": "Ru", "mean": 3.86, "tensor": [[4.31, 0.53, 0.1], [0.27, 3.44, -0.2], [-0.22, 0.11, 3.84]]}, {"site": "O1", "mean": -2.57, "tensor": [[-2.64, -0.4, -0.58], [-0.38, -1.91, 0.48], [-0.64, 0.16, -3.16]]}, {"site": "O2", "mean": -2.56, "tensor": [[-3.1, 0.68, 0.38], [0.7, -2.4, -0.15], [0.43, -0.11, -2.17]]}, {"site": "O3", "mean": -2.54, "tensor": [[-2.28, -0.39, 0.29], [-0.28, -3.31, 0.75], [0.26, 0.63, -2.03]]}], "infrared_active_frequencies_cm-1": [77, 107, 117, 126, 140, 147, 153, 154, 176, 240, 259, 260, 279, 279, 286, 288, 303, 305, 308, 328, 345, 347, 359, 373, 387, 437, 444, 480, 481, 504, 522, 524, 544], "permittivity_that_each_adds": [0.02, 0.47, 0.15, 2.73, 0.02, 2.05, 1.6, 2.09, 0.54, 0.38, 0.11, 0.21, 0.01, 0.52, 0.7, 0.34, 0.17, 0.18, 0.01, 0.08, 0.41, 0.34, 0.47, 0.91, 0.17, 0.09, 0.0, 0.1, 0.51, 0.61, 0.18, 0.45, 0.01], "other_optical_frequencies_cm-1": [88, 96, 112, 112, 120, 147, 188, 196, 221, 234, 267, 275, 300, 326, 367, 378, 387, 410, 451, 502, 512, 563, 627, 655], "highest_polar_longitudinal_frequency_cm-1": 675}, "ground_state": {"method": "r²SCAN", "program": "dft", "energy_above_hull_meV_per_atom": 8, "magnetic_order": "ferromagnetic"}, "notes_on_the_results": {"notes": ["Of the 16.6 that the ions add to the mean permittivity, 2.73 comes from the vibration at 126 cm⁻¹ (kinetic energy 39% O, 35% Ru and 22% La), 2.09 from that at 154 cm⁻¹ (36% Ru, 32% La and 22% O) and 2.05 from that at 147 cm⁻¹ (33% Ru, 30% La, 23% O and 14% Ca). The lowest vibration that adds 0.1 or more is at 107 cm⁻¹ (80% La), and adds 0.47. The polar vibrations' mean frequency, weighted by what each adds and taken over inverse squares, is 173 cm⁻¹.", "The lowest optical vibration's kinetic energy is 83% La, and the highest one's 100% O.", "Where the gap without exact exchange is narrow or closed, as it is here, HSE06's electronic permittivity can be far off.", "The structure's symmetry forbids piezoelectricity.", "For comparison, the crystal was relaxed again and calculated wholly in PBEsol, with a U of 3.5 eV on Ru. Its volume there is 1.7% smaller. Its gap on the k-mesh is then 1.32 eV. That gives a mean electronic permittivity of 5.56 and a static one of 21.9, with the lowest vibration at 76 cm⁻¹. That relaxation, and any run in PBEsol with phonons or Berry phases, count in this record's times, but not in its values.", "The remaining notes are on the crystal's structure and ground state.", "Without a U, the gap in r²SCAN of a compound with moments on an open d shell can be several times too narrow.", "The ground state leaves out spin–orbit coupling, which is strong on Ru, and can change or remove the moments, and with them the order and any gap."]}, "run_times": {"this_property": ["r²SCAN finite-difference Γ-point phonons with their ground state (20 atoms, 150 k-points, spin-polarised): 13 min on 16 vCPUs (AMD EPYC).", "r²SCAN single point with Berry-phase polarisation, 31 runs (20 atoms, 245 k-points, spin-polarised): 45 s to 3.3 min each on 16 vCPUs, summing to 72 min.", "HSE06 single point (20 atoms, 36 k-points, spin-polarised): 1.7 min on 16 vCPUs (Intel Xeon).", "HSE06 DFPT permittivity and Born charges with their ground state (20 atoms, 36 k-points, further k-points of its own for the field's response, spin-polarised): 11 min on 32 vCPUs (Intel Xeon).", "PBEsol+U single point, 4 runs (20 atoms, spin-polarised): from 10 s (24 k-points, light settings) to 27 s (36 k-points) on 4 vCPUs (Intel Xeon), summing to 72 s.", "PBEsol+U single point (20 atoms, 150 k-points, spin-polarised): 32 s on 16 vCPUs (Intel Xeon).", "PBEsol+U search for the lowest filling of the orbitals, 2 runs (20 atoms, 12 k-points, spin-polarised, light settings): 12 s to 2.2 min each on 4 vCPUs (Intel Xeon).", "PBEsol+U relaxation (20 atoms, 36 k-points, spin-polarised, 7 steps): 26 s on 16 vCPUs (Intel Xeon).", "PBEsol+U single point with band energies, 2 runs (20 atoms, 150 k-points, spin-polarised): 45 s (bands at 35 k-points) and 69 s (bands at 98 k-points) on 16 vCPUs (Intel Xeon).", "PBEsol+U DFPT Γ-point phonons, permittivity and Born charges with their ground state (20 atoms, 90 k-points, further k-points of its own for the field's response, spin-polarised): 5.5 min on 16 vCPUs (Intel Xeon).", "Together these used 31 vCPU-hours."]}}